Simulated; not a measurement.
{"formula": "MgCdSe2", "space_group": "P-4m2", "property": "Pockels effect", "method": {"name": "r²SCAN perturbation theory for χ⁽²⁾, the Raman tensors and the Born charges, and r²SCAN+rVV10 finite displacements for the vibrations at Γ, in a clamped cell at 0 K and at low optical frequency", "program": "The DFT code, with our own scripts for combining those by Veithen, Gonze and Ghosez's formula", "known_error": "In our tests on ten bulk crystals with gaps over 1.5 eV in r²SCAN, a main entry was typically 16% from the measured one and 0.6 to 1.3 times it, but three or four times off against films of AlN and GaN, and other entries were rougher."}, "notes": ["r is in Voigt's notation, with x, y and z along a, b and c. Symmetry gives the entries that aren't listed, and all change sign in the inverted crystal.", "Each largest value is over all polarisations of the light and directions of the field. The field's sense, which isn't given, is the one that makes r positive, and its parts' signs follow that.", "A field E changes the refractive index n by −n³rE/2.", "The remaining notes are on the crystal's structure and ground state.", "The gap in r²SCAN+rVV10 is typically 20 to 30% too narrow, by our tests."], "structure": {"cell": {"a": 4.263, "c": 5.982}, "sites": [["Mg", "1a", 0, 0, 0], ["Cd", "1c", 0.5, 0.5, 0.5], ["Se", "2g", 0, 0.5, 0.2389]], "relaxed_in": "r²SCAN+rVV10", "starting_structure": "a calculated one, made by putting other elements into a structure from the Materials Project or the Crystallography Open Database and relaxing it with the learned potential PET-OMat"}, "values": {"largest_r_pm_per_V": 2.63, "largest_n3r_pm_per_V": 30.9, "largest_n3r_over_the_permittivity_along_the_field_pm_per_V": 3.85, "of_the_largest_r": {"light_polarised": "at θ = 52° from z and φ = 0° from x", "field": "at θ = 60° from z and φ = 0° from x", "electrons_part_pm_per_V": 2.07, "ions_part_pm_per_V": 0.56, "clamped_permittivity_along_the_field": 8.02, "vibrations_that_give_most": [{"frequency_cm-1": 59, "part_pm_per_V": 0.75, "kinetic_energy": "54% on Se, 30% on Cd and 16% on Mg"}, {"frequency_cm-1": 175, "part_pm_per_V": -0.19, "kinetic_energy": "68% on Se and 32% on Cd"}]}, "r_pm_per_V": {"r51": 2.35, "r13": 2.08}, "electrons_parts_pm_per_V": {"r51": 1.8, "r13": 1.78}, "ions_parts_pm_per_V": {"r51": 0.55, "r13": 0.3}, "refractive_indices_for_light_polarised": {"across c": 2.279, "along c": 2.267}}, "ground_state": {"method": "r²SCAN+rVV10", "program": "dft", "energy_above_hull_meV_per_atom": 14, "magnetic_order": "none"}, "notes_on_the_results": {"notes": ["The electrons' response keeps r²SCAN's own gap, which is about 2.1 eV on its k-mesh, though a mesh can miss the band edges. The cell is clamped, as above its acoustic resonances, so the part that a piezoelectric strain adds is left out.", "The product n³r is largest for about the same light and field as r.", "The ratio of n³r to the clamped permittivity along the field is largest for about the same light and field as r."]}, "run_times": {"this_property": ["r²SCAN DFPT Raman tensors and χ⁽²⁾ with their ground state (4 atoms, 144 k-points, 800-point k-mesh for the density and further k-points of its own for the field's response): 46 s on 16 vCPUs (AMD EPYC).", "r²SCAN+rVV10 finite-difference Γ-point phonons with their ground state (4 atoms, 150 k-points): 44 s on 4 vCPUs (AMD EPYC).", "r²SCAN DFPT permittivity and Born charges with their ground state (4 atoms, 150 k-points, further k-points of its own for the field's response): 29 s on 4 vCPUs (AMD EPYC).", "Together these used 17 vCPU-minutes."]}}